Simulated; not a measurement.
{"formula": "V5WRu6", "space_group": "P2/m", "property": "electric field gradients and quadrupole couplings", "method": {"name": "r²SCAN", "program": "dft", "known_error": "In our tests on 74 crystals, none a known magnet or with a U, 83 quadrupole couplings lay typically 10% from the measured ones, but small ones can be far off, and in four salts with nearly degenerate d orbitals Fe's Mössbauer splittings were mostly 1.6 to 3 times too large."}, "notes": ["The gradients are for atoms at rest. Vzz is the tensor's principal value of largest size. A coupling is the size of eQVzz/h, for the isotope's tabulated quadrupole moment Q (Stone, IAEA, INDC(NDS)-0833, 2021). A site's number counts its element's sites in the structure's order.", "Spin–orbit coupling is left out, which can move the gradients at and beside W. In our tests it moved some heavy elements' by next to nothing, and Bi's in Bi₂Se₃ by over half.", "We haven't compared a gradient at W with measurement, so the known error doesn't cover it.", "The gradients are those of the magnetic state, whose order, uneven filling of the orbitals or slight distortion can give a site a gradient or an asymmetry that the structure's symmetry forbids. Where it makes a site's atoms differ, the largest is given. An NQR line leaves out the hyperfine field of that order, which would split it.", "The remaining notes are on the crystal's structure and ground state.", "r²SCAN can give a metal moments that are too large, or that the real one lacks, and can choose the wrong order."], "caution": "Some of these results are doubtful; see the notes after them.", "structure": {"cell": {"a": 4.396, "b": 5.819, "c": 6.554, "beta": 102.17}, "sites": [["V", "1a", 0, 0, 0], ["V", "2m", 0.301, 0, 0.6758], ["V", "2n", 0.2942, 0.5, 0.6806], ["W", "1b", 0, 0.5, 0], ["Ru", "2j", 0.5, 0.2445, 0], ["Ru", "4o", 0.2114, 0.248, 0.3508]], "relaxed_in": "r²SCAN", "starting_structure": "a calculated one from the Alexandria database"}, "values": {"sites": {"V1": {"Vzz_1e21_V_per_m2": -1.77, "asymmetry": 0.32, "Vzz_axis": "towards a neighbouring V", "isotope": "51V", "quadrupole_coupling_size_MHz": 2.23, "highest_NQR_line_MHz": 0.473}, "V2": {"Vzz_1e21_V_per_m2": -0.51, "asymmetry": 0.94, "Vzz_axis": "at 46° to its shortest bond (to Ru)", "isotope": "51V", "quadrupole_coupling_size_MHz": 0.647, "highest_NQR_line_MHz": 0.126}, "V3": {"Vzz_1e21_V_per_m2": -1.5, "asymmetry": 0.17, "Vzz_axis": "towards a neighbouring W", "isotope": "51V", "quadrupole_coupling_size_MHz": 1.89, "highest_NQR_line_MHz": 0.403}, "W": {"Vzz_1e21_V_per_m2": -13.2, "asymmetry": 0.05}, "Ru1": {"Vzz_1e21_V_per_m2": 6.79, "asymmetry": 0.66, "isotope": "101Ru", "quadrupole_coupling_size_MHz": 75.5, "highest_NQR_line_MHz": 21.1}, "Ru2": {"Vzz_1e21_V_per_m2": 1.46, "asymmetry": 0.57, "isotope": "101Ru", "quadrupole_coupling_size_MHz": 16.2, "highest_NQR_line_MHz": 4.6}}}, "ground_state": {"method": "r²SCAN", "program": "dft", "energy_above_hull_meV_per_atom": 80, "magnetic_order": "antiferromagnetic"}, "notes_on_the_results": {"notes": ["By Löwdin's projections, V1's d orbitals hold 3.82 electrons, and dxy + dx²−y² − (dxz + dyz)/2 − dz² is −0.10, with z along the axis of Vzz; V2's d orbitals hold 3.82 electrons, and dxy + dx²−y² − (dxz + dyz)/2 − dz² is −0.03, with z along the axis of Vzz; V3's d orbitals hold 3.82 electrons, and dxy + dx²−y² − (dxz + dyz)/2 − dz² is −0.11, with z along the axis of Vzz. These counts move charge from anions to cations, so they compare only between sites with like neighbours, and to about 0.03 electron. A positive imbalance makes Vzz more positive, but uneven p orbitals, which aren't counted, often outweigh it.", "At W, Ru1 and Ru2, a coarser mesh of k-points may change the gradient by up to a quarter, or by 0.04 × 10²¹ V/m² where it is small.", "Where the asymmetry is near 1, Vzz's sign and axis say little."]}, "run_times": {"this_property": ["r²SCAN single point with electric field gradients, 2 runs (24 atoms, spin-polarised): 1.7 min (264 k-points) and 2.9 min (600 k-points) on 16 vCPUs (AMD EPYC).", "r²SCAN single point (24 atoms, 264 k-points, spin-polarised): 2.7 min on 16 vCPUs (AMD EPYC).", "Together these used 1.9 vCPU-hours."]}}